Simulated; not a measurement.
{"formula": "Fe2HfF8", "space_group": "I-42m", "property": "relaxed structure and formation energy", "method": {"name": "r²SCAN+U (U = 2.5 eV on Fe)", "program": "dft", "known_error": "On oxides and halides with a U in our tests, it missed measured formation enthalpies by 0.03 eV per atom and volumes by 1% on average. Its competing phases and elements may have used any of our builds. Put on one zero, their energies agreed within 0.13 meV per atom in nine of ten, but about one magnetic run in fifty ended in another state."}, "notes": ["The values with spin–orbit coupling rest on a further run, with no atom moved and the spins started along c. All the others leave it out.", "The hull is built from a list of measured and predicted phases of these elements, in the same method. Most of those were relaxed by a learned potential and then loosely by DFT, which in a few left the potential's cell as it was.", "The energies of the metals with a U, and of O₂, F₂ and Cl₂, each have a shift that is fitted to measured formation enthalpies.", "In our tests on fluorides of Cr and Co, the method favoured the metal's higher valence by about 0.2 eV per metal atom, which bears on the energy above the hull.", "A label such as F1 counts that element's sites, in the structure's order.", "The formation energy is relative to Fe's fitted energy, hcp Hf and F₂'s fitted energy.", "Our list of phases has no other structure of this formula, so none was compared.", "In our tests on five chlorides and bromides, the gap in r²SCAN with a U was up to 1.5 eV too narrow. We have tested no fluoride, whose gap may be several eV too narrow.", "r²SCAN+U can choose the wrong magnetic order, or give one to a crystal that really has none."], "caution": "Some of these results are doubtful; see the notes after them.", "structure": {"cell": {"a": 4.954, "c": 10.591}, "sites": [["Fe", "4e", 0, 0, 0.3236], ["Hf", "2a", 0, 0, 0], ["F", "8i", 0.186, 0.186, 0.1694], ["F", "8i", 0.2294, 0.2294, 0.4363]], "relaxed_in": "r²SCAN+U (U = 2.5 eV on Fe)", "before_relaxation": {"source": "a calculated one from the Open Quantum Materials Database", "space_group": "I-4", "cell": {"a": 4.847, "c": 10.467}, "sites": [["Fe", "4e", 0, 0, 0.3225], ["Hf", "2a", 0, 0, 0], ["F", "8g", 0.1711, 0.2047, 0.1692], ["F", "8g", 0.1972, 0.7431, 0.5644]]}}, "values": {"formation_energy_eV_per_atom": -3.235, "energy_above_hull_meV_per_atom": 9, "band_gap_eV": 3.37, "gap_is_direct": true, "least_direct_gap_eV": 3.37, "density_g_per_cm3": 5.65, "volume_Å3_per_atom": 11.81, "magnetic_order": "antiferromagnetic", "kind_of_order_is_decided_in_this_method": true, "net_moment_μB_per_formula_unit": 0.0, "formation_energy_with_spin_orbit_eV_per_atom": -3.233, "band_gap_with_spin_orbit_eV": 3.36, "dimensions_of_bonding": 3, "is_polar": false, "nearest_neighbours_Å": {"Fe–F": 2.0, "Hf–F": 2.01}, "neighbours": {"Fe": "6 F (2 at 2.00, 2 at 2.09 and 2 at 2.20 Å) [FeF₆ octahedron, angles 77 to 107°]", "Hf": "8 F (4 at 2.01 and 4 at 2.22 Å) [HfF₈ triangular dodecahedron]", "F1": "2 Fe at 2.09 and 2.20 Å and 1 Hf at 2.22 Å", "F2": "1 Fe at 2.00 Å and 1 Hf at 2.01 Å (Fe–F–Hf 163°)"}, "shortest_distances_of_other_pairs_Å": {"Fe–Hf": 3.43, "Fe–Fe": 3.74}, "lowest_mixture_of_other_formulas": [{"formula": "FeF2", "space_group": "P4_2/mnm", "share_of_atoms": 0.545, "formation_energy_eV_per_atom": -2.537, "structure_is_from": "the Materials Project"}, {"formula": "HfF4", "space_group": "P4_2/m", "share_of_atoms": 0.455, "formation_energy_eV_per_atom": -4.093, "structure_is_by_analogy": true}], "energy_above_that_mixture_meV_per_atom": 9}, "notes_on_the_results": {"notes": ["DFT reaches this structure both by itself and after a learned potential has taken the relaxation's first steps. No distortion of lower symmetry was looked for, except any that an order of spins or orbitals brings, so the crystal may be unstable against one.", "The crystal's relaxation began in space group I-4 with 11 atoms in the primitive cell, and ended within 0.03 Å of the higher symmetry of space group I-42m.", "Through its 6 F, Fe shares an edge with 1 Hf, and corners with 4 Fe (Fe–F–Fe 127°) and 4 Hf. Through its 8 F, Hf shares edges with 2 Fe, and corners with 8 Fe.", "The HfF₄ in the mixture lies 6 meV per atom below a measured form, which is in space group C2/c (COD 1539700).", "Occupations of the d shells' natural orbitals, out of 1 for each spin, with U = 2.5 eV on Fe: Fe, majority 1.00 × 3, 0.99 × 2 and minority 1.00, 0.08, 0.06, 0.03, 0.02.", "The electrons with a U may settle in several states, and this is the lowest that a search found in this cell.", "The band gap is direct, at Γ."]}, "run_times": {"relaxation_and_ground_state": ["The learned potential PET-OMat, first guess at the structure, which DFT may not use (11 atoms): 12 s on 4 vCPUs (Intel Xeon).", "r²SCAN+U single point, 14 runs: from 6 s (11 atoms, 75 k-points, light settings) to 28 s (11 atoms, 288 k-points, spin-polarised) on 4 vCPUs (AMD EPYC), summing to 3.2 min.", "r²SCAN+U single point, 4 runs (22 atoms, 64 k-points, spin-polarised, light settings): 13 to 23 s each on 16 vCPUs (AMD EPYC), summing to 72 s.", "r²SCAN+U search for the lowest filling of the orbitals, 3 runs (11 atoms, spin-polarised, light settings): from 10 s (16 k-points) to 2.2 min (3×3×3 k-mesh) on 4 vCPUs (AMD EPYC), summing to 4.0 min.", "r²SCAN+U relaxation, 2 runs (11 atoms, spin-polarised): 25 s (4×4×4 k-mesh, 6 steps) and 30 s (75 k-points, 7 steps) on 4 vCPUs (AMD EPYC).", "r²SCAN+U relaxation, 4 runs (spin-polarised): from 12 s (11 atoms, 288 k-points, 2 steps) to 20 s (22 atoms, 144 k-points, 2 steps) on 16 vCPUs (AMD EPYC), summing to 70 s.", "r²SCAN+U single point with band energies (11 atoms, 288 k-points, bands at 88 k-points, spin-polarised): 13 s on 16 vCPUs (AMD EPYC).", "r²SCAN+U single point with band energies, 2 runs (11 atoms, spin-polarised): 10 s (45 k-points, bands at 7 k-points) and 28 s (288 k-points, bands at 9 k-points) on 4 vCPUs (AMD EPYC).", "r²SCAN+U+SOC single point with band energies (11 atoms, 45 k-points, bands at 7 k-points): 19 s on 4 vCPUs (AMD EPYC).", "Together these used 78 vCPU-minutes."]}}